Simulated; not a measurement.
{"material": "amorphous SiO₂/largely crystalline HfO₂ with an oxide layer of 50% Mo and 50% Tm", "family": "dipole layers between amorphous silica and largely crystalline hafnia", "design": {"dopant": "Mo", "codopant": "Tm", "share": 50}, "added_cations_1e14_per_cm2": {"Mo": 3.63, "Tm": 3.63}, "method": "Learned potentials made this structure. NEP89 quenched the two films, and PET-MAD relaxed them, and then, with every mass set to 25 u, melted the middle of the stack at 5000 K, held it at 3200 K for 4.5 ps, cooled it to 1400 K in 9 ps and then to 100 K, and relaxed it. r²SCAN in our DFT code at 500 eV (PAW, Γ point, dipole correction) then relaxed it for up to 12 steps, towards 0.12 eV/Å. Atoms tagged 0 stayed where the potentials put them, and those tagged 2 moved as one body. The undoped stacks' and crystalline oxides' values were calculated beforehand in our DFT code, with the same PAW files. A threshold shift is the vacuum step of a blank, which is the same stack with a layer of HfO₂, less this stack's. The learned potential is poor for open 4f shells, so it melted Lu in place of Tm, and only the DFT relaxation tells the two apart. There Tm is trivalent, with its 4f electrons held in the core, so their levels are left out of the gap.", "check_against_measurements": "This method missed its check: for six elements, differences between mean shifts were 0.32 V off, where 0.25 was allowed and predicting no change gives 0.44. That supports a large change's direction, and not its size. The other quantities are unchecked. No measured shift was compared for Mo. No measured shift was compared for Tm.", "limits": "There is no silicon channel, gate metal or fixed charge, and the layer was put at the interface by hand. The potentials have no explicit long-range electrostatics. PET-MAD's energies favour large dipoles more than r²SCAN's do, so it probably exaggerates differences between layers. The slab's free faces can set its gap. The melt's height is fixed by an assumed volume for each oxide, which the added thickness mostly repeats.", "note": "This is one small glass. Its step scatters from glass to glass by 0.6 to 1.2 V, depending on the layer, so only the mean of many is a prediction. A state's shares are as our DFT code divides it among the atoms, and another division would give other shares.", "caution": "Some of these results are doubtful; see the notes after them.", "zero_of_the_shifts": "The blank only adds HfO₂ to HfO₂, which should shift nothing, yet its vacuum step lies 0.26 ± 0.05 V from that of the stack with no layer, for an unknown cause. So the zero of these shifts is unsure by about that much, and those from the blank were mostly more negative than the measured ones. This layer's mean shift is negative from the blank and positive from the stack with no layer, so the calculation doesn't show which way it moves a threshold.", "threshold_shift_of_all_cells_V": {"mean": -0.023, "standard_error": 0.073, "cells": 126, "mean_from_the_stack_with_no_layer": 0.239}, "r2SCAN": {"vacuum_step_hafnia_less_silica_eV": -0.657, "slab_gap_eV": 2.298, "highest_filled_state_shares": {"O": 0.95, "Si": 0.0, "Hf": 0.05, "Mo": 0.0, "Tm": 0.0}, "lowest_empty_state_shares": {"O": 0.38, "Si": 0.01, "Hf": 0.01, "Mo": 0.58, "Tm": 0.02}, "threshold_shift_V": -0.936, "largest_force_left_eV_per_angstrom": 0.509, "dopants": {"Mo": {"effective_coordination_number": 3.85, "oxygen_bond_angstrom": 1.783, "share_of_its_oxygens_on_Si": 0.12, "share_of_its_oxygens_on_Hf": 0.31}, "Tm": {"effective_coordination_number": 5.37, "oxygen_bond_angstrom": 2.212, "share_of_its_oxygens_on_Si": 0.19, "share_of_its_oxygens_on_Hf": 0.57}}, "Si_O_Si_bridges": 43, "oxygens_on_one_Si": 10, "O_O_bonds": 0}, "structure_from_the_learned_potentials": {"cell_angstrom": [10.5, 10.5, 30.0], "elements": "O O O Si O Si O Si O O O Si Si O Si O Si O O Si O O O Si Si O O O Si Si O Si O Si O Si O Si O Si O O Si O Si O O O O Si O O O O O O O O O O Si O Si O Si O O O O O Si O O O O O Hf O Hf Hf Hf Hf O O O O Hf O O Hf O O Hf O O Hf O O Hf O O O Hf O O O O Hf O Hf Hf O O O Hf O Hf O Hf O Hf O O Hf O O O O O O O O O O Hf Hf O Hf O Hf O O Hf O O O Mo O Tm O O O O O Mo O Mo O O O O Tm O O O Mo Tm O Tm O", "tags": "00010110010111000001011011011100011010101001101101001010110000110101000111112111221121212222221222112111212122122211121211122221211211212212211211111111111111111111111111", "positions_angstrom": [[5.747, 2.725, 7.677], [1.735, 3.892, 5.709], [0.318, 4.396, 7.855], [6.291, 3.021, 9.164], [6.294, 5.914, 7.538], [4.343, 5.82, 12.822], [2.202, 3.934, 9.746], [0.259, 4.372, 6.228], [9.318, 0.576, 5.447], [7.678, 9.946, 10.634], [5.131, 6.697, 5.442], [8.18, 0.964, 10.699], [1.034, 4.888, 9.215], [3.137, 2.187, 11.285], [8.843, 1.992, 6.107], [10.344, 5.91, 5.825], [7.461, 5.685, 8.64], [9.013, 8.357, 6.087], [1.593, 8.544, 7.811], [6.329, 9.217, 11.178], [6.5, 4.325, 5.486], [5.477, 8.696, 9.887], [4.477, 1.785, 13.417], [5.953, 2.95, 6.088], [1.453, 7.83, 9.27], [6.946, 8.038, 12.109], [3.918, 0.04, 8.674], [10.314, 5.15, 10.292], [9.449, 6.494, 10.587], [4.112, 8.924, 9.056], [9.634, 3.344, 5.617], [9.035, 6.769, 6.289], [1.346, 0.962, 8.48], [3.517, 3.62, 10.662], [3.776, 5.322, 14.259], [6.416, 5.857, 5.908], [10.485, 7.736, 10.125], [2.049, 9.017, 6.328], [7.023, 1.848, 9.993], [10.226, 0.905, 8.51], [7.878, 6.438, 10.051], [4.352, 7.884, 7.78], [3.193, 3.701, 6.437], [1.773, 6.294, 8.956], [7.307, 6.692, 12.855], [0.735, 9.336, 5.471], [2.774, 8.513, 9.974], [3.858, 7.285, 12.45], [9.304, 1.963, 7.676], [4.997, 1.762, 14.921], [8.743, 6.346, 7.862], [9.842, 10.011, 7.784], [2.832, 8.02, 16.534], [4.4, 3.028, 5.524], [9.451, 1.373, 15.107], [3.531, 5.275, 6.918], [4.962, 3.543, 9.906], [3.732, 4.786, 11.731], [7.236, 1.981, 5.772], [2.794, 10.474, 6.436], [9.833, 9.723, 6.183], [7.792, 6.409, 5.334], [2.92, 1.712, 12.828], [8.359, 1.402, 12.289], [3.943, 6.858, 6.544], [9.653, 1.038, 10.023], [7.516, 4.09, 8.957], [2.298, 5.156, 16.941], [2.828, 7.73, 5.731], [3.059, 2.506, 7.559], [2.815, 0.906, 7.789], [5.385, 10.099, 12.084], [0.652, 2.851, 18.921], [4.024, 8.127, 18.895], [9.057, 8.996, 17.331], [2.521, 5.627, 20.208], [0.535, 5.703, 24.236], [9.393, 5.667, 20.85], [7.607, 2.065, 20.272], [0.617, 1.732, 20.586], [2.286, 8.368, 23.131], [7.534, 5.704, 24.236], [9.829, 6.797, 15.912], [0.489, 5.686, 18.742], [7.536, 6.956, 22.652], [1.941, 0.164, 17.71], [9.284, 8.367, 23.134], [5.738, 2.483, 20.932], [7.533, 4.232, 22.848], [5.782, 3.116, 23.138], [0.534, 9.482, 22.848], [9.283, 4.556, 24.663], [7.536, 0.451, 24.242], [7.532, 1.705, 22.66], [4.47, 0.502, 15.811], [0.535, 0.45, 24.242], [5.789, 9.804, 24.663], [2.285, 4.554, 24.666], [2.005, 4.302, 18.757], [3.602, 2.849, 18.737], [7.537, 9.485, 22.845], [5.482, 8.445, 21.026], [7.621, 5.952, 20.095], [1.816, 2.503, 16.502], [5.78, 1.748, 24.614], [7.48, 3.961, 19.506], [2.283, 6.996, 24.604], [0.507, 6.786, 20.507], [5.784, 6.999, 24.606], [4.033, 5.704, 24.234], [2.413, 9.43, 19.283], [4.031, 4.23, 22.846], [9.282, 9.802, 24.666], [9.286, 1.746, 24.614], [3.366, 1.479, 17.221], [9.595, 8.301, 20.921], [2.556, 4.045, 15.152], [2.282, 1.744, 24.617], [9.111, 9.301, 19.259], [5.782, 4.558, 24.66], [3.893, 1.807, 20.498], [5.665, 5.719, 20.483], [5.442, 6.489, 16.673], [2.282, 3.113, 23.141], [0.534, 6.955, 22.651], [4.035, 6.956, 22.651], [2.287, 9.802, 24.661], [4.387, 0.31, 19.085], [9.287, 6.997, 24.608], [10.253, 0.422, 19.339], [2.298, 8.148, 20.997], [0.534, 1.704, 22.659], [2.271, 0.427, 20.609], [0.386, 7.757, 13.583], [9.282, 3.116, 23.14], [4.098, 6.836, 20.596], [4.032, 1.705, 22.659], [5.787, 8.368, 23.132], [8.181, 5.748, 18.025], [4.037, 0.451, 24.241], [4.039, 9.484, 22.848], [9.33, 2.613, 21.06], [5.863, 9.291, 19.305], [0.534, 4.23, 22.849], [2.405, 0.213, 12.954], [6.04, 5.699, 12.793], [8.176, 3.86, 17.614], [6.642, 1.727, 14.773], [1.043, 6.94, 17.17], [0.691, 5.166, 14.315], [8.349, 2.05, 18.257], [7.426, 0.023, 19.782], [5.968, 9.016, 17.23], [9.682, 3.659, 16.71], [8.284, 2.065, 14.022], [8.568, 3.726, 13.906], [4.63, 7.992, 16.428], [4.959, 8.388, 14.765], [4.268, 2.956, 15.778], [7.417, 7.864, 19.148], [8.95, 6.35, 12.226], [10.472, 1.594, 17.292], [2.275, 2.979, 21.002], [2.094, 2.821, 13.666], [7.933, 6.823, 14.362], [9.995, 6.44, 14.128], [3.847, 9.229, 13.086], [6.919, 3.789, 16.492], [7.777, 7.452, 16.798], [0.771, 8.266, 18.887]]}, "structure_after_r2SCAN": {"cell_angstrom": [10.5, 10.5, 30.0], "elements": "O O O Si O Si O Si O O O Si Si O Si O Si O O Si O O O Si Si O O O Si Si O Si O Si O Si O Si O Si O O Si O Si O O O O Si O O O O O O O O O O Si O Si O Si O O O O O Si O O O O O Hf O Hf Hf Hf Hf O O O O Hf O O Hf O O Hf O O Hf O O Hf O O O Hf O O O O Hf O Hf Hf O O O Hf O Hf O Hf O Hf O O Hf O O O O O O O O O O Hf Hf O Hf O Hf O O Hf O O O Mo O Tm O O O O O Mo O Mo O O O O Tm O O O Mo Tm O Tm O", "tags": "00010110010111000001011011011100011010101001101101001010110000110101000111112111221121212222221222112111212122122211121211122221211211212212211211111111111111111111111111", "positions_angstrom": [[5.747, 2.725, 7.677], [1.735, 3.892, 5.709], [0.318, 4.396, 7.855], [6.28, 3.033, 9.168], [6.294, 5.914, 7.538], [4.441, 6.01, 12.701], [2.184, 3.948, 9.761], [0.259, 4.372, 6.228], [9.318, 0.576, 5.447], [7.736, 10.018, 10.642], [5.131, 6.697, 5.442], [8.215, 1.043, 10.71], [1.022, 4.904, 9.218], [3.173, 2.366, 11.438], [8.843, 1.992, 6.107], [10.344, 5.91, 5.825], [7.461, 5.685, 8.64], [9.013, 8.357, 6.087], [1.593, 8.544, 7.811], [6.347, 9.311, 11.118], [6.5, 4.325, 5.486], [5.545, 8.721, 9.82], [4.321, 1.529, 13.595], [5.953, 2.95, 6.088], [1.473, 7.84, 9.27], [6.943, 8.193, 12.126], [3.918, 0.04, 8.674], [10.296, 5.192, 10.281], [9.444, 6.549, 10.559], [4.14, 8.93, 9.049], [9.634, 3.344, 5.617], [9.035, 6.769, 6.289], [1.346, 0.962, 8.48], [3.525, 3.728, 10.678], [3.888, 5.507, 14.127], [6.416, 5.857, 5.908], [10.5, 7.77, 10.1], [2.049, 9.017, 6.328], [7.024, 1.87, 9.99], [10.226, 0.905, 8.51], [7.866, 6.464, 10.039], [4.352, 7.884, 7.78], [3.193, 3.701, 6.437], [1.773, 6.301, 8.947], [7.344, 6.834, 12.822], [0.735, 9.336, 5.471], [2.805, 8.51, 9.964], [4.027, 7.509, 12.403], [9.304, 1.963, 7.676], [5.066, 1.956, 14.963], [8.743, 6.346, 7.862], [9.842, 10.011, 7.784], [2.867, 8.675, 16.845], [4.4, 3.028, 5.524], [9.473, 1.701, 15.104], [3.531, 5.275, 6.918], [4.95, 3.559, 9.899], [3.771, 5.02, 11.592], [7.236, 1.981, 5.772], [2.794, 10.474, 6.436], [9.833, 9.723, 6.183], [7.792, 6.409, 5.334], [2.797, 1.803, 12.925], [8.435, 1.587, 12.261], [3.943, 6.858, 6.544], [9.681, 1.088, 10.021], [7.516, 4.09, 8.957], [2.248, 5.761, 16.654], [2.828, 7.73, 5.731], [3.059, 2.506, 7.559], [2.815, 0.906, 7.789], [5.368, 10.265, 11.902], [0.802, 3.342, 18.964], [4.33, 8.517, 18.873], [9.52, 8.967, 17.303], [2.743, 6.033, 19.989], [0.785, 6.064, 24.217], [9.654, 6.072, 20.793], [7.856, 2.381, 20.308], [0.861, 2.135, 20.571], [2.536, 8.729, 23.112], [7.784, 6.065, 24.217], [9.812, 6.744, 15.878], [0.628, 6.197, 18.625], [7.785, 7.317, 22.633], [2.107, 0.726, 17.737], [9.534, 8.728, 23.115], [5.988, 2.83, 20.92], [7.782, 4.593, 22.829], [6.031, 3.477, 23.119], [0.783, 9.844, 22.829], [9.532, 4.917, 24.644], [7.785, 0.813, 24.223], [7.782, 2.066, 22.641], [4.836, 0.864, 16.146], [0.784, 0.812, 24.223], [6.038, 10.166, 24.644], [2.534, 4.915, 24.646], [2.081, 4.784, 18.432], [3.782, 3.347, 18.781], [7.787, 9.846, 22.826], [5.736, 8.825, 21.0], [7.836, 6.293, 20.11], [2.01, 3.164, 16.716], [6.029, 2.109, 24.595], [7.742, 4.289, 19.556], [2.532, 7.357, 24.584], [0.777, 7.163, 20.475], [6.034, 7.36, 24.586], [4.283, 6.065, 24.215], [2.686, 9.823, 19.209], [4.28, 4.592, 22.826], [9.532, 10.164, 24.647], [9.535, 2.107, 24.595], [3.59, 1.979, 17.32], [9.834, 8.696, 20.915], [2.571, 4.42, 15.073], [2.531, 2.105, 24.597], [9.399, 9.612, 19.236], [6.031, 4.919, 24.641], [4.116, 2.224, 20.495], [5.886, 6.087, 20.486], [5.287, 6.855, 16.656], [2.532, 3.474, 23.122], [0.784, 7.316, 22.631], [4.284, 7.317, 22.631], [2.536, 10.163, 24.642], [4.624, 0.73, 19.059], [9.536, 7.358, 24.589], [10.413, 0.841, 19.296], [2.584, 8.536, 20.954], [0.784, 2.065, 22.64], [2.497, 0.805, 20.534], [0.322, 7.991, 13.708], [9.532, 3.477, 23.12], [4.312, 7.196, 20.564], [4.281, 2.066, 22.639], [6.037, 8.729, 23.112], [8.185, 6.041, 18.013], [4.286, 0.812, 24.222], [4.288, 9.845, 22.828], [9.569, 2.967, 21.061], [6.137, 9.657, 19.298], [0.784, 4.592, 22.829], [2.173, 0.335, 12.895], [6.122, 5.795, 12.666], [8.269, 4.165, 17.615], [6.665, 2.123, 14.551], [0.946, 7.588, 17.084], [0.779, 5.352, 14.111], [8.524, 2.386, 18.249], [7.698, 0.361, 19.744], [6.244, 9.277, 17.194], [9.784, 4.034, 16.703], [8.372, 2.369, 13.947], [8.696, 4.029, 13.793], [4.665, 8.452, 16.556], [4.78, 8.838, 14.846], [4.297, 3.235, 15.639], [7.676, 8.228, 19.124], [8.969, 6.496, 12.194], [10.667, 2.053, 17.362], [2.502, 3.324, 21.042], [2.082, 2.953, 13.792], [7.926, 6.993, 14.334], [10.003, 6.568, 14.106], [3.818, 9.486, 12.988], [6.981, 4.011, 16.53], [7.885, 7.724, 16.781], [0.987, 8.737, 18.957]]}, "notes_on_the_results": {"known_limit": "Where our DFT code holds a lanthanide's 4f shell in the core, it uses pslibrary's PAW files with an added f projector. That projector was set by agreement with VASP, so a repeat in VASP isn't wholly independent. "}, "run_times": ["melt and quench of 2 cells with the learned potential PET-MAD, 64 runs (170 atoms): 2,460 to 6,256 s each on 4 vCPUs (AMD EPYC, Intel Xeon).", "r²SCAN relaxation in our DFT code, 127 runs (170 atoms): 142 to 1,276 s each on 16 vCPUs (AMD EPYC, Intel Xeon).", "HSE06 single point in our DFT code, 4 runs (170 atoms): 620 to 1,234 s each on 16 vCPUs (AMD EPYC, Intel Xeon)."]}